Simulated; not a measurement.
{"subject": "Diffusion of Zr in place of Ni, with one Ni vacancy, along the (011) twin boundary of NiSi (MnP type)", "series": ["Vacancies, alone or with a guest, diffusing along the (011) twin boundary of NiSi (MnP type), in which the moving element changes", "Diffusion of Zr in place of Ni, with one Ni vacancy, along grain boundaries of NiSi (MnP type), in which the boundary changes"], "method": "Plane-wave PAW r²SCAN, at a cutoff of 480 eV, with no spin–orbit coupling, zero-point energy, tunnelling or entropy. The periodic cell has 160 sites and one defect, 8.3 Å from its images. Its size is fixed, as are the atoms at its second boundary, 14.4 Å away. The perfect crystal's cell has 96 sites, and meshes that are about as dense. A learned potential proposed the defect's forms and the hops between them, some of several atoms at once, within about 4.5 Å of the boundary. An optimiser of ours then relaxed on r²SCAN's forces the forms that might be lowest, and the forms and saddles of the lowest routes, aiming at 0.03 eV/Å, on 6 k-points and with a Gaussian smearing of 0.25 eV. Those runs had no spin. It passed by those of the host's hops that the potential, corrected by the case's DFT results, put about 0.3 eV or more under their route's top. Hops in which atoms pass from site to site in a ring round the cell, or that take an antisite about half its width from the rest of the defect, were left out. Each relaxed hop was traced from end to end, in steps that move no atom by more than about 1 Å, so a short one may have no points but its ends and its top. No frequencies were calculated. Each energy is a single point on 31 k-points, with a search for lower electronic states, extrapolated from a smearing of 0.15 eV. There the program solves a few k-points and interpolates to the rest, and the search's trials take a coarser mesh. The other methods are such single points on r²SCAN's deciding structures, on 31 k-points, scaled to their own volume of NiSi: PBEsol (360 eV, lengths × 0.9978) and RPBE (360 eV, lengths × 1.0162). Lengths, charges and moments are r²SCAN's. A route is a chain of hops that carries Zr on without end, at least partly along the named direction, and its migration barrier is its highest point over that defect's lowest form. A guest and its vacancy or extra atom travel together, within about half the cell's width, so routes on which they part are left out. Of the host's atoms only Ni was sent from site to site, so forms and routes with antisites weren't sought, though any that turned up count. They could raise or lower the barrier. Each migration barrier counts from the lowest state in its own cell, so where the boundary binds the mover it can have a higher one than the crystal and still carry more.", "known_errors": "In random cases without a gap, a second search, twice as hard and on another potential, changed the easiest direction's value by 0.03 eV on average (2% of the mean value), and by over 0.1 eV in 4 of 32, and the other direction's by 0.02 eV on average (1% of the mean value), and by over 0.1 eV in 3 of 32. In tests, mostly of metals' grain boundaries, a new search in a cell of about twice the area changed the easiest direction's value by 0.15 eV on average (8% of the mean value), and by over 0.1 eV in 7 of 12, and the other direction's by 0.13 eV on average (6% of the mean value), and by over 0.1 eV in 3 of 11. One ordered boundary or interface at 0 K isn't a real one, which is more disordered and has many routes. ", "lab_check": "Too few measurements could be compared to pass or fail our migration barriers in conducting compounds. The mean error of r²SCAN was 1.56 eV for 3 loosely measured activation energies of guests in films of TiN (205% of their size, with all of ours too high). Such measurements disagree widely, and a film may have open gaps between its grains.", "clean_boundary": {"method": "r²SCAN", "crystal": "MnP type", "disorientation_deg": 62.13, "energy_J_m2": 0.279, "excess_volume_A": 0.04, "work_of_separation_J_m2": 3.16, "roomiest_hole_radius_A": 1.95, "roomiest_hole_radius_in_the_bulk_A": 1.93, "repeat_in_coincidence_cells": 1, "found_by": "A search of 854 trials on interatomic potentials, ranked by the learned PET-MAD, varied the grains' slide, the boundary's number of atoms and its repeat, at the crystal's composition. r²SCAN relaxed the lowest candidates, and this is the lowest of those that ended soundly, or the simplest that ties with it."}, "doubts": ["Some of these results are doubtful; see the notes after them."], "in_the_perfect_crystal": [{"defect": "Zr in place of Ni, with one Ni vacancy", "searched": {"PET-MAD": {"starts": 44, "forms": 56, "paths": 166}, "r²SCAN": {"forms": 5, "paths": 1, "further_tops_looked_at": 14}}, "forms": [{"form": "A", "Zr": {"neighbours_A": {"Ni": [2.57, 2.61, 2.82, 2.86, 3.03, 3.15], "Si": [2.57, 2.6, 2.75, 2.82, 2.83, 2.95]}, "next_atom_beyond_those_A": 3.38, "Voronoi_volume_A3": 15.8, "from_the_nearest_Ni_site_A": 1.34, "Bader_charge_e": 1.55}, "antisites": ["Si on Ni, 4.2 Å from the empty site"], "atoms_between_sites": ["Zr"], "element_of_the_empty_site": "Ni", "emptiest_Ni_site_before_it_was_emptied": {"neighbours_A": {"Si": [2.26, 2.31, 2.31, 2.36, 2.39, 2.39], "Ni": [2.64, 2.64, 2.69, 2.69]}, "next_atom_beyond_those_A": 3.34, "Voronoi_volume_A3": 11.5}, "nearest_atom_to_that_site_now_A": 0.35, "Zr_to_that_A": 3.17, "host_atoms_well_off_their_sites": 1, "over_the_lowest_form_eV": {"r²SCAN": 0.0}}, {"form": "B", "Zr": {"neighbours_A": {"Si": [2.47, 2.51, 2.59, 2.65, 2.78, 2.8, 2.92], "Ni": [2.68, 2.79, 2.96, 3.02]}, "next_atom_beyond_those_A": 3.47, "Voronoi_volume_A3": 15.7, "from_the_nearest_Ni_site_A": 0.65, "Bader_charge_e": 1.38}, "emptiest_Ni_site_before_it_was_emptied": {"neighbours_A": {"Si": [2.26, 2.31, 2.31, 2.36, 2.39, 2.39], "Ni": [2.64, 2.64, 2.69, 2.69]}, "next_atom_beyond_those_A": 3.34, "Voronoi_volume_A3": 11.5}, "nearest_atom_to_that_site_now_A": 2.06, "Zr_to_that_A": 2.06, "over_the_lowest_form_eV": {"r²SCAN": 0.54}}, {"form": "C", "Zr": {"neighbours_A": {"Si": [2.55, 2.55, 2.62, 2.68, 2.68, 2.79, 2.87], "Ni": [2.75, 2.82, 2.99]}, "next_atom_beyond_those_A": 3.32, "Voronoi_volume_A3": 16.5, "from_the_nearest_Ni_site_A": 0.59, "Bader_charge_e": 1.43}, "emptiest_Ni_site_before_it_was_emptied": {"neighbours_A": {"Si": [2.26, 2.31, 2.31, 2.36, 2.39, 2.39], "Ni": [2.64, 2.64, 2.69, 2.69]}, "next_atom_beyond_those_A": 3.34, "Voronoi_volume_A3": 11.5}, "nearest_atom_to_that_site_now_A": 2.16, "Zr_to_that_A": 2.26, "host_atoms_well_off_their_sites": 1, "over_the_lowest_form_eV": {"r²SCAN": 1.83}}], "main_hops": [{"hop": 1, "between_forms": ["C", "B"], "atoms_that_move_A": [["Ni", 2.09], ["Zr", 1.68]], "Zr_at_the_top": {"neighbours_A": {"Si": [2.51, 2.58, 2.61, 2.64, 2.7, 2.76, 2.97], "Ni": [2.65, 2.78, 2.97]}, "next_atom_beyond_those_A": 3.24, "Voronoi_volume_A3": 16.0, "Bader_charge_e": 1.42}, "top_over_its_two_ends_eV": {"r²SCAN": [0.55, 1.85]}, "top_over_the_lowest_form_eV": {"r²SCAN": 2.39}}], "lowest_route_in_any_direction": {"hops_in_a_repeat": 6, "repeat_A": 3.34, "highest_hop": 1, "migration_barrier_eV": {"r²SCAN": 2.39, "PBEsol": 2.38, "RPBE": 2.13}}}], "at_the_boundary": [{"defect": "Zr in place of Ni, with one Ni vacancy", "searched": {"PET-MAD": {"starts": 83, "forms": 201, "paths": 763}, "r²SCAN": {"forms": 28, "paths": 21, "further_tops_looked_at": 18}}, "forms": [{"form": "A", "Zr": {"height_A": 2.19, "neighbours_A": {"Ni": [2.59, 2.66, 2.67, 2.98, 3.11, 3.16], "Si": [2.61, 2.69, 2.75, 2.81, 2.84, 2.91, 3.03]}, "next_atom_beyond_those_A": 3.28, "Voronoi_volume_A3": 15.6, "from_the_nearest_Ni_site_A": 0.79, "Bader_charge_e": 1.55}, "emptiest_Ni_site_before_it_was_emptied": {"height_A": 2.69, "neighbours_A": {"Si": [2.22, 2.3, 2.33, 2.36, 2.38, 2.38], "Ni": [2.62, 2.66, 2.73]}, "next_atom_beyond_those_A": 2.91, "Voronoi_volume_A3": 11.6}, "nearest_atom_to_that_site_now_A": 0.86, "Zr_to_that_A": 3.63, "host_atoms_well_off_their_sites": 1, "over_the_lowest_form_eV": {"r²SCAN": 0.0}}, {"form": "B", "Zr": {"height_A": 3.46, "neighbours_A": {"Si": [2.62, 2.67, 2.76, 2.78, 2.78, 2.84, 2.9], "Ni": [2.66, 2.69, 2.71, 2.87, 3.04]}, "next_atom_beyond_those_A": 3.35, "Voronoi_volume_A3": 15.5, "from_the_nearest_Ni_site_A": 1.23, "Bader_charge_e": 1.54}, "antisites": ["Si on Ni, 4.1 Å from the empty site"], "atoms_between_sites": ["Si", "Zr"], "element_of_the_empty_site": "Ni", "emptiest_Ni_site_before_it_was_emptied": {"height_A": 3.07, "neighbours_A": {"Si": [2.26, 2.29, 2.33, 2.34, 2.38, 2.38], "Ni": [2.62, 2.66, 2.7, 2.73]}, "next_atom_beyond_those_A": 3.32, "Voronoi_volume_A3": 11.5}, "nearest_atom_to_that_site_now_A": 0.49, "Zr_to_that_A": 3.26, "host_atoms_well_off_their_sites": 1, "over_the_lowest_form_eV": {"r²SCAN": 0.03}}, {"form": "C", "Zr": {"height_A": 0.4, "neighbours_A": {"Si": [2.59, 2.71, 2.72, 2.93, 2.95, 3.06, 3.1], "Ni": [2.6, 2.77, 2.79, 2.86, 3.14]}, "next_atom_beyond_those_A": 3.44, "Voronoi_volume_A3": 16.9, "from_the_nearest_Ni_site_A": 1.13, "Bader_charge_e": 1.6}, "antisites": ["Si on Ni, 2.3 Å from the empty site"], "atoms_between_sites": ["Si", "Zr"], "element_of_the_empty_site": "Si", "emptiest_Ni_site_before_it_was_emptied": {"height_A": 0.0, "neighbours_A": {"Si": [2.32, 2.32, 2.34, 2.34, 2.52, 2.52], "Ni": [2.6, 2.64, 2.64, 2.91, 2.91]}, "next_atom_beyond_those_A": 3.45, "Voronoi_volume_A3": 12.0}, "nearest_atom_to_that_site_now_A": 0.51, "Zr_to_that_A": 3.29, "host_atoms_well_off_their_sites": 1, "over_the_lowest_form_eV": {"r²SCAN": 0.17}}, {"form": "D", "Zr": {"height_A": 0.16, "neighbours_A": {"Si": [2.56, 2.73, 2.74, 2.75, 2.81, 2.94], "Ni": [2.62, 2.7, 2.94, 3.01, 3.2]}, "next_atom_beyond_those_A": 3.25, "Voronoi_volume_A3": 16.5, "from_the_nearest_Ni_site_A": 0.94, "Bader_charge_e": 1.57}, "emptiest_Ni_site_before_it_was_emptied": {"height_A": 2.69, "neighbours_A": {"Si": [2.22, 2.3, 2.33, 2.36, 2.38, 2.38], "Ni": [2.62, 2.66, 2.73]}, "next_atom_beyond_those_A": 2.91, "Voronoi_volume_A3": 11.6}, "nearest_atom_to_that_site_now_A": 1.07, "Zr_to_that_A": 3.71, "host_atoms_well_off_their_sites": 2, "over_the_lowest_form_eV": {"r²SCAN": 0.35}}, {"form": "E", "Zr": {"height_A": 0.27, "neighbours_A": {"Ni": [2.51, 2.64, 2.76, 2.94, 3.12], "Si": [2.57, 2.63, 2.76, 2.77, 2.78, 2.79]}, "next_atom_beyond_those_A": 3.27, "Voronoi_volume_A3": 15.6, "from_the_nearest_Ni_site_A": 0.5, "Bader_charge_e": 1.5}, "emptiest_Ni_site_before_it_was_emptied": {"height_A": 3.07, "neighbours_A": {"Si": [2.26, 2.29, 2.33, 2.34, 2.38, 2.38], "Ni": [2.62, 2.66, 2.7, 2.73]}, "next_atom_beyond_those_A": 3.32, "Voronoi_volume_A3": 11.5}, "nearest_atom_to_that_site_now_A": 1.53, "Zr_to_that_A": 3.87, "host_atoms_well_off_their_sites": 1, "over_the_lowest_form_eV": {"r²SCAN": 0.67}}, {"form": "F", "Zr": {"height_A": 0.02, "neighbours_A": {"Ni": [2.5, 2.95, 3.03], "Si": [2.53, 2.59, 2.67, 2.71, 2.76, 2.86, 3.0, 3.02]}, "next_atom_beyond_those_A": 3.34, "Voronoi_volume_A3": 16.0, "from_the_nearest_Ni_site_A": 0.99, "Bader_charge_e": 1.44}, "antisites": ["Si on Ni, 2.3 Å from the empty site"], "atoms_between_sites": ["Zr"], "element_of_the_empty_site": "Si", "emptiest_Ni_site_before_it_was_emptied": {"height_A": 0.0, "neighbours_A": {"Si": [2.32, 2.32, 2.34, 2.34, 2.52, 2.52], "Ni": [2.6, 2.64, 2.64, 2.91, 2.91]}, "next_atom_beyond_those_A": 3.45, "Voronoi_volume_A3": 12.0}, "nearest_atom_to_that_site_now_A": 0.69, "Zr_to_that_A": 2.07, "host_atoms_well_off_their_sites": 1, "over_the_lowest_form_eV": {"r²SCAN": 0.81}}, {"form": "G", "Zr": {"height_A": 0.84, "neighbours_A": {"Ni": [2.69, 2.84, 2.87, 3.01, 3.03], "Si": [2.75, 2.76, 2.79, 2.79, 2.84, 2.88, 3.22, 3.24]}, "next_atom_beyond_those_A": 3.44, "Voronoi_volume_A3": 17.2, "from_the_nearest_Ni_site_A": 1.61, "Bader_charge_e": 1.6}, "antisites": ["Si on Ni, 2.6 Å from the empty site"], "atoms_between_sites": ["Ni", "Zr"], "element_of_the_empty_site": "Ni", "emptiest_Ni_site_before_it_was_emptied": {"height_A": 0.0, "neighbours_A": {"Si": [2.32, 2.32, 2.34, 2.34, 2.52, 2.52], "Ni": [2.6, 2.64, 2.64, 2.91, 2.91]}, "next_atom_beyond_those_A": 3.45, "Voronoi_volume_A3": 12.0}, "nearest_atom_to_that_site_now_A": 0.55, "Zr_to_that_A": 2.88, "host_atoms_well_off_their_sites": 2, "over_the_lowest_form_eV": {"r²SCAN": 0.91}}, {"form": "H", "Zr": {"height_A": 0.02, "neighbours_A": {"Si": [2.56, 2.58, 2.61, 2.61, 2.72, 2.74], "Ni": [2.57, 2.68, 2.7, 2.86, 2.92]}, "next_atom_beyond_those_A": 3.44, "Voronoi_volume_A3": 14.6, "from_the_nearest_Ni_site_A": 0.2, "Bader_charge_e": 1.44}, "emptiest_Ni_site_before_it_was_emptied": {"height_A": 2.69, "neighbours_A": {"Si": [2.22, 2.3, 2.33, 2.36, 2.38, 2.38], "Ni": [2.62, 2.66, 2.73]}, "next_atom_beyond_those_A": 2.91, "Voronoi_volume_A3": 11.6}, "nearest_atom_to_that_site_now_A": 1.99, "Zr_to_that_A": 4.31, "over_the_lowest_form_eV": {"r²SCAN": 1.03}}, {"form": "I", "Zr": {"height_A": 0.94, "neighbours_A": {"Ni": [2.42, 2.58, 2.63, 2.87], "Si": [2.59, 2.74, 2.78, 2.86, 3.0, 3.07, 3.12]}, "next_atom_beyond_those_A": 3.16, "Voronoi_volume_A3": 15.9, "from_the_nearest_Ni_site_A": 1.89, "Bader_charge_e": 1.57}, "antisites": ["Si on Ni, 2.6 Å from the empty site", "Zr on Si, 2.3 Å from the empty site"], "element_of_the_empty_site": "Ni", "emptiest_Ni_site_before_it_was_emptied": {"height_A": 0.0, "neighbours_A": {"Si": [2.32, 2.32, 2.34, 2.34, 2.52, 2.52], "Ni": [2.6, 2.64, 2.64, 2.91, 2.91]}, "next_atom_beyond_those_A": 3.45, "Voronoi_volume_A3": 12.0}, "nearest_atom_to_that_site_now_A": 0.6, "Zr_to_that_A": 2.47, "host_atoms_well_off_their_sites": 1, "over_the_lowest_form_eV": {"r²SCAN": 1.09}}, {"form": "J", "Zr": {"height_A": 0.38, "neighbours_A": {"Ni": [2.59, 2.6, 2.72, 2.97, 3.03], "Si": [2.59, 2.62, 2.79, 2.83, 2.86, 2.88]}, "next_atom_beyond_those_A": 3.26, "Voronoi_volume_A3": 15.8, "from_the_nearest_Ni_site_A": 0.56, "Bader_charge_e": 1.51}, "emptiest_Ni_site_before_it_was_emptied": {"height_A": 2.69, "neighbours_A": {"Si": [2.22, 2.3, 2.33, 2.36, 2.38, 2.38], "Ni": [2.62, 2.66, 2.73]}, "next_atom_beyond_those_A": 2.91, "Voronoi_volume_A3": 11.6}, "nearest_atom_to_that_site_now_A": 1.76, "Zr_to_that_A": 4.39, "host_atoms_well_off_their_sites": 3, "over_the_lowest_form_eV": {"r²SCAN": 1.78}}], "main_hops": [{"hop": 1, "between_forms": ["I", "F"], "atoms_that_move_A": [["Zr", 1.15]], "Zr_at_the_top": {"height_A": 0.61, "neighbours_A": {"Ni": [2.43, 2.74, 2.84, 2.99], "Si": [2.53, 2.74, 2.78, 2.85, 2.86, 3.08]}, "next_atom_beyond_those_A": 3.19, "Voronoi_volume_A3": 16.3, "Bader_charge_e": 1.55}, "top_over_its_two_ends_eV": {"r²SCAN": [0.02, 0.3]}, "top_over_the_lowest_form_eV": {"r²SCAN": 1.11}}, {"hop": 2, "between_forms": ["D", "H"], "atoms_that_move_A": [["Si", 1.27], ["Zr", 1.13]], "Zr_at_the_top": {"height_A": 0.07, "neighbours_A": {"Si": [2.57, 2.59, 2.6, 2.65, 2.71, 2.73], "Ni": [2.64, 2.67, 2.72, 2.89, 3.02]}, "next_atom_beyond_those_A": 3.3, "Voronoi_volume_A3": 15.0, "Bader_charge_e": 1.46}, "top_over_its_two_ends_eV": {"r²SCAN": [0.83, 0.15]}, "top_over_the_lowest_form_eV": {"r²SCAN": 1.18}}, {"hop": 3, "between_forms": ["G", "C"], "atoms_that_move_A": [["Ni", 2.64], ["Zr", 0.88]], "Zr_at_the_top": {"height_A": 0.84, "neighbours_A": {"Ni": [2.62, 2.65, 2.84, 2.87, 2.96, 3.2], "Si": [2.67, 2.74, 2.92, 2.95, 2.95, 2.98, 3.08, 3.27]}, "next_atom_beyond_those_A": 3.5, "Voronoi_volume_A3": 16.9, "Bader_charge_e": 1.64}, "top_over_its_two_ends_eV": {"r²SCAN": [1.13, 1.87]}, "top_over_the_lowest_form_eV": {"r²SCAN": 2.04}}, {"hop": 4, "between_forms": ["J", "E"], "atoms_that_move_A": [["Ni", 1.66], ["Si", 1.2]], "Ni_at_the_top": {"height_A": 3.36, "neighbours_A": {"Si": [2.11, 2.17, 2.24, 2.32, 2.55], "Ni": [2.43, 2.67]}, "next_atom_beyond_those_A": 3.04, "Voronoi_volume_A3": 12.3, "Bader_charge_e": -0.69}, "top_over_its_two_ends_eV": {"r²SCAN": [0.48, 1.59]}, "top_over_the_lowest_form_eV": {"r²SCAN": 2.27}}], "lowest_route_along_[100]": {"hops_in_a_repeat": 16, "repeat_A": {"[100]": 5.11, "[01-1]": 0.0}, "highest_hop": 3, "migration_barrier_eV": {"r²SCAN": 2.04, "PBEsol": 2.08, "RPBE": 1.88}}, "lowest_route_along_[01-1]": {"hops_in_a_repeat": 42, "repeat_A": {"[100]": 5.11, "[01-1]": 6.5}, "highest_hop": 4, "migration_barrier_eV": {"r²SCAN": 2.27, "PBEsol": 2.19, "RPBE": 2.01}}}], "result": {"in the perfect crystal": {"migration_barrier_eV": {"r²SCAN": 2.39, "PBEsol": 2.38, "RPBE": 2.13}}, "along [100]": {"migration_barrier_eV": {"r²SCAN": 2.04, "PBEsol": 2.08, "RPBE": 1.88}}, "along [01-1]": {"migration_barrier_eV": {"r²SCAN": 2.27, "PBEsol": 2.19, "RPBE": 2.01}}, "segregation_energy_eV_negative_if_bound": {"r²SCAN": -0.85, "PBEsol": -0.88, "RPBE": -0.75}, "easiest_top_over_the_lowest_state_in_the_perfect_crystal_eV": {"r²SCAN": 1.19, "PBEsol": 1.21, "RPBE": 1.12}, "easiest_direction_less_the_perfect_crystal_eV": {"r²SCAN": -0.35, "PBEsol": -0.3, "RPBE": -0.25}, "agreement": "The methods agree on the sign. In r²SCAN, PBEsol and RPBE the migration barrier is lower along the boundary. They span 0.10 eV, or 29% of the largest.", "with_the_segregation_energy_counted": {"about": "That difference plus the segregation energy is the change in the activation energy of the flux that this defect carries, while it's dilute and in equilibrium with the perfect crystal. A strongly bound one soon fills its sites, and then gains less. Another defect may carry more.", "easiest_direction_less_the_perfect_crystal_eV": {"r²SCAN": -1.2, "PBEsol": -1.17, "RPBE": -1.01}, "agreement": "The methods agree on the sign. In r²SCAN, PBEsol and RPBE that flux has a lower activation energy along the boundary. They span 0.19 eV, or 16% of the largest."}, "log10_rates": {"about": "The common logarithm of (kT/h) exp(−E/kT), per second, with that migration barrier as E. The prefactor is assumed, and entropies and correlation are left out, so it may be off by a few powers of ten. It's for a defect that is already there.", "at_100_C": {"easiest direction": {"r²SCAN": -14.7, "PBEsol": -15.2, "RPBE": -12.5, "spread": 2.7}, "perfect crystal": {"r²SCAN": -19.4, "PBEsol": -19.3, "RPBE": -15.9, "spread": 3.5}}, "at_400_C": {"easiest direction": {"r²SCAN": -2.1, "PBEsol": -2.4, "RPBE": -0.9, "spread": 1.5}, "perfect crystal": {"r²SCAN": -4.7, "PBEsol": -4.7, "RPBE": -2.8, "spread": 1.9}}}}, "structures": {"of": "Zr in place of Ni, with one Ni vacancy, at the boundary, relaxed in r²SCAN", "cell_A": [[5.111, 6.4961, 0.0], [-5.111, 6.4961, 0.0], [0.0, 0.0, 28.746]], "boundary_at_z_A": 14.37, "symbols": "Si Si Si Si Si Si Si Si Si Si Si Si Si Si Si Si Ni Ni Ni Ni Ni Ni Ni Ni Si Si Si Si Si Si Si Si Si Si Si Si Si Si Si Si Si Si Si Si Si Si Si Si Si Si Si Si Si Si Si Si Si Si Si Si Si Si Si Si Si Si Si Si Si Si Si Si Si Si Si Si Si Si Si Si Si Si Si Si Si Si Si Si Ni Ni Ni Ni Ni Ni Ni Ni Ni Ni Ni Ni Ni Ni Ni Ni Ni Ni Ni Ni Ni Ni Ni Ni Ni Ni Ni Ni Ni Ni Ni Ni Ni Ni Ni Ni Ni Ni Ni Ni Ni Ni Ni Ni Ni Ni Ni Ni Ni Ni Ni Ni Ni Ni Ni Ni Ni Ni Ni Ni Ni Ni Ni Ni Ni Ni Ni Ni Ni Ni Zr", "lowest_form_A": [[4.71, 0.76, 0.95], [0.4, 4.01, 0.95], [2.26, 5.54, 1.96], [2.85, 2.29, 1.96], [4.82, 2.29, 26.79], [0.29, 5.54, 26.79], [2.96, 0.76, 27.8], [2.15, 4.01, 27.8], [4.71, 7.26, 0.95], [0.4, 10.51, 0.95], [2.26, 12.04, 1.96], [2.85, 8.79, 1.96], [4.82, 8.79, 26.79], [0.29, 12.04, 26.79], [2.96, 7.26, 27.8], [2.15, 10.51, 27.8], [1.28, 5.98, 0.0], [3.83, 2.73, 0.0], [3.83, 5.33, 0.0], [1.28, 2.09, 0.0], [1.28, 12.48, 0.0], [3.83, 9.23, 0.0], [3.83, 11.83, 0.0], [1.28, 8.58, 0.0], [0.36, 5.59, 3.83], [4.78, 2.34, 3.84], [2.95, 3.98, 4.78], [2.2, 0.74, 4.78], [4.75, 4.05, 6.68], [0.39, 0.79, 6.69], [2.94, 5.7, 7.66], [2.24, 2.43, 7.66], [4.82, 5.77, 9.59], [0.38, 2.47, 9.65], [2.23, 4.01, 10.48], [2.99, 0.87, 10.47], [0.2, 4.09, 12.42], [5.09, 0.9, 12.44], [2.0, 5.85, 13.55], [3.03, 2.59, 13.44], [0.3, 5.77, 15.38], [4.69, 2.52, 15.37], [2.78, 0.96, 16.3], [2.13, 4.23, 16.43], [4.68, 0.91, 18.23], [0.28, 4.16, 18.24], [2.15, 2.52, 19.18], [2.88, 5.76, 19.2], [0.33, 2.45, 21.09], [4.72, 5.7, 21.09], [2.16, 0.81, 22.05], [2.89, 4.06, 22.05], [0.35, 0.75, 23.96], [4.72, 4.0, 23.96], [2.89, 2.35, 24.91], [2.2, 5.59, 24.91], [0.35, 12.09, 3.83], [4.78, 8.84, 3.83], [2.95, 10.48, 4.78], [2.2, 7.24, 4.79], [4.78, 10.54, 6.7], [0.41, 7.29, 6.72], [2.97, 12.18, 7.65], [2.25, 8.91, 7.65], [4.82, 12.22, 9.6], [0.44, 9.02, 9.51], [2.25, 10.91, 10.37], [2.98, 7.2, 10.59], [1.05, 9.54, 11.98], [4.76, 7.62, 12.37], [2.06, 12.3, 13.36], [2.91, 9.05, 13.51], [0.33, 12.29, 15.29], [4.68, 9.03, 15.36], [2.84, 7.46, 16.37], [2.16, 10.68, 16.27], [4.71, 7.4, 18.23], [0.32, 10.64, 18.23], [2.14, 9.0, 19.2], [2.86, 12.25, 19.17], [0.32, 8.94, 21.09], [4.7, 12.19, 21.09], [2.16, 7.31, 22.06], [2.89, 10.55, 22.06], [0.35, 7.24, 23.96], [4.72, 10.49, 23.96], [2.89, 8.84, 24.91], [2.2, 12.09, 24.91], [1.22, 0.96, 2.68], [3.9, 4.21, 2.68], [3.8, 0.42, 3.07], [1.32, 3.66, 3.07], [3.89, 5.93, 5.58], [1.27, 2.69, 5.58], [3.82, 2.1, 5.91], [1.34, 5.34, 5.91], [1.27, 4.36, 8.42], [3.92, 1.13, 8.41], [1.36, 0.56, 8.74], [3.85, 3.82, 8.8], [1.3, 5.88, 11.34], [3.98, 2.67, 11.26], [1.42, 2.29, 11.76], [3.79, 0.58, 14.3], [1.23, 3.82, 14.39], [1.26, 1.26, 14.38], [3.69, 4.44, 14.71], [3.84, 5.52, 17.12], [1.16, 2.28, 17.11], [1.25, 6.1, 17.48], [3.75, 2.85, 17.44], [1.2, 0.56, 19.97], [3.83, 3.81, 19.97], [1.27, 4.39, 20.32], [3.75, 1.14, 20.31], [3.84, 2.11, 22.83], [1.21, 5.36, 22.83], [3.77, 5.94, 23.17], [1.29, 2.7, 23.17], [3.86, 0.42, 25.68], [1.23, 3.66, 25.68], [1.33, 0.96, 26.06], [3.77, 4.21, 26.07], [1.22, 7.46, 2.69], [3.9, 10.71, 2.68], [3.8, 6.91, 3.07], [1.32, 10.16, 3.07], [3.9, 12.43, 5.58], [1.27, 9.18, 5.59], [3.82, 8.59, 5.92], [1.34, 11.84, 5.89], [1.27, 10.88, 8.33], [3.92, 7.63, 8.46], [1.38, 7.06, 8.83], [3.83, 10.28, 8.78], [1.32, 12.73, 11.26], [3.61, 9.33, 11.32], [3.81, 12.06, 11.73], [3.78, 7.09, 14.35], [1.16, 10.37, 14.23], [1.24, 7.73, 14.58], [3.76, 10.97, 14.41], [3.8, 12.02, 17.07], [1.18, 8.76, 17.12], [1.26, 12.58, 17.42], [3.73, 9.34, 17.46], [1.19, 7.06, 19.98], [3.82, 10.31, 19.98], [1.28, 10.89, 20.32], [3.76, 7.64, 20.32], [3.85, 8.61, 22.83], [1.21, 11.86, 22.83], [3.77, 12.44, 23.17], [1.29, 9.19, 23.17], [3.86, 6.91, 25.68], [1.23, 10.16, 25.68], [1.33, 7.46, 26.06], [3.77, 10.71, 26.07], [4.2, 5.09, 12.18]], "top_of_the_easiest_route_A": [[4.71, 0.76, 0.95], [0.4, 4.01, 0.95], [2.26, 5.54, 1.96], [2.85, 2.29, 1.96], [4.82, 2.29, 26.79], [0.29, 5.54, 26.79], [2.96, 0.76, 27.8], [2.15, 4.01, 27.8], [4.71, 7.26, 0.95], [0.4, 10.51, 0.95], [2.26, 12.04, 1.96], [2.85, 8.79, 1.96], [4.82, 8.79, 26.79], [0.29, 12.04, 26.79], [2.96, 7.26, 27.8], [2.15, 10.51, 27.8], [1.28, 5.98, 0.0], [3.83, 2.73, 0.0], [3.83, 5.33, 0.0], [1.28, 2.09, 0.0], [1.28, 12.48, 0.0], [3.83, 9.23, 0.0], [3.83, 11.83, 0.0], [1.28, 8.58, 0.0], [0.34, 5.58, 3.8], [4.76, 2.33, 3.82], [2.92, 3.96, 4.76], [2.18, 0.71, 4.76], [4.74, 4.01, 6.67], [0.36, 0.77, 6.63], [2.86, 5.62, 7.6], [2.17, 2.37, 7.62], [4.72, 5.69, 9.41], [0.28, 2.39, 9.5], [2.13, 4.0, 10.45], [2.92, 0.76, 10.48], [0.4, 4.1, 12.41], [4.77, 0.82, 12.41], [2.34, 5.85, 13.29], [2.75, 2.28, 13.34], [0.43, 5.8, 15.32], [4.75, 2.35, 15.41], [2.94, 0.97, 16.51], [2.14, 4.16, 16.57], [4.8, 0.9, 18.25], [0.34, 4.18, 18.35], [2.23, 2.54, 19.33], [2.94, 5.77, 19.19], [0.37, 2.46, 21.15], [4.76, 5.72, 21.11], [2.22, 0.84, 22.09], [2.94, 4.07, 22.1], [0.38, 0.76, 23.98], [4.76, 4.02, 23.98], [2.91, 2.35, 24.93], [2.22, 5.6, 24.93], [0.34, 12.08, 3.82], [4.76, 8.84, 3.8], [2.91, 10.45, 4.76], [2.17, 7.2, 4.76], [4.73, 10.5, 6.63], [0.35, 7.26, 6.66], [2.91, 12.11, 7.61], [2.17, 8.88, 7.61], [4.73, 12.15, 9.53], [0.3, 8.93, 9.48], [2.25, 10.45, 10.48], [2.96, 7.27, 10.44], [0.28, 10.52, 12.25], [4.89, 7.06, 12.38], [2.12, 12.18, 13.25], [2.45, 9.37, 13.24], [-1.27, 11.03, 14.84], [4.99, 9.52, 15.7], [3.03, 7.56, 16.0], [2.12, 10.76, 16.37], [4.7, 7.35, 18.25], [0.36, 10.64, 18.23], [2.2, 9.0, 19.22], [3.0, 12.27, 19.25], [0.4, 8.97, 21.12], [4.77, 12.21, 21.15], [2.2, 7.32, 22.08], [2.92, 10.57, 22.09], [0.38, 7.25, 23.99], [4.75, 10.5, 23.98], [2.9, 8.85, 24.93], [2.21, 12.09, 24.92], [1.22, 0.96, 2.67], [3.89, 4.21, 2.67], [3.79, 0.41, 3.06], [1.31, 3.66, 3.06], [3.86, 5.9, 5.55], [1.23, 2.66, 5.54], [3.78, 2.07, 5.89], [1.3, 5.31, 5.87], [1.2, 4.3, 8.37], [3.86, 1.06, 8.38], [1.32, 0.48, 8.7], [3.75, 3.72, 8.72], [1.23, 5.96, 11.22], [3.81, 2.7, 11.29], [3.75, 5.35, 11.43], [1.27, 2.1, 11.51], [3.72, 0.52, 14.42], [1.54, 3.94, 14.37], [6.06, 4.0, 14.42], [3.86, 5.57, 17.05], [1.23, 2.19, 17.35], [1.33, 6.08, 17.47], [3.82, 2.84, 17.5], [1.26, 0.59, 20.03], [3.91, 3.83, 20.02], [1.35, 4.43, 20.4], [3.84, 1.16, 20.36], [3.9, 2.13, 22.86], [1.25, 5.37, 22.86], [3.81, 5.96, 23.19], [1.33, 2.71, 23.21], [3.88, 0.42, 25.69], [1.25, 3.67, 25.69], [1.34, 0.97, 26.08], [3.78, 4.22, 26.08], [1.22, 7.46, 2.66], [3.89, 10.7, 2.67], [3.79, 6.9, 3.06], [1.31, 10.15, 3.06], [3.86, 12.4, 5.54], [1.22, 9.15, 5.55], [3.78, 8.56, 5.86], [1.3, 11.81, 5.89], [1.24, 10.82, 8.42], [3.85, 7.56, 8.32], [1.29, 7.0, 8.76], [3.78, 10.21, 8.7], [3.88, 9.16, 11.42], [3.79, 11.86, 11.64], [1.3, 8.53, 11.46], [4.33, 8.5, 13.93], [1.25, 12.39, 11.11], [1.31, 7.67, 14.33], [3.9, 10.97, 14.23], [3.92, 11.97, 17.08], [1.32, 8.72, 17.09], [1.37, 12.55, 17.68], [3.77, 9.37, 17.55], [1.26, 7.06, 20.0], [3.88, 10.31, 20.05], [1.33, 10.92, 20.3], [3.8, 7.65, 20.36], [3.88, 8.62, 22.87], [1.25, 11.88, 22.84], [3.8, 12.46, 23.21], [1.33, 9.2, 23.2], [3.88, 6.92, 25.68], [1.24, 10.16, 25.69], [1.34, 7.46, 26.09], [3.77, 10.72, 26.08], [0.64, 0.22, 15.22]]}, "notes_on_the_results": {"doubts": ["For Zr in place of Ni, with one Ni vacancy, at the boundary: in this narrow cell it can travel through its periodic image, by a closed row of displaced atoms or by leaving a part of itself behind, which is no lone defect's route. Such forms, and the hops whose proposed paths do so, were set aside. ", "For Zr in place of Ni, with one Ni vacancy, at the boundary: its route along [100] passes a form with an atom on another element's site, and such routes weren't sought systematically.", "For Zr in place of Ni, with one Ni vacancy, at the boundary: its route along [01-1] passes a form with an atom on another element's site, and such routes weren't sought systematically.", "For Zr in place of Ni, with one Ni vacancy, in the perfect crystal: its lowest form has an atom on another element's site, and might come apart. Such forms weren't sought systematically, so other cells may have one that was missed. In r²SCAN, at the relaxations' settings, it lies 0.16 eV under the lowest relaxed form with none, from which its barriers would be that much lower. The relaxed hops of its routes don't pass that form, so its barriers assume equilibrium between the forms, and leaving it may take more."]}, "run_times": ["search for forms and paths on the learned potential PET-MAD, 2 runs (159 atoms): 3,369 to 4,422 s each on 16 vCPUs (AMD EPYC, Intel Xeon).", "r²SCAN relaxations of forms, paths and saddles in the DFT code, 23 runs (159 atoms): 11 to 202 s each on one H100.", "force constants on the learned potential PET-MAD, from which DFT's optimiser starts, 20 runs (159 atoms): 38 to 255 s each on 8 vCPUs (AMD EPYC, Intel Xeon).", "search for forms and paths on the learned potential PET-MAD, 20 runs (95 to 159 atoms): 2 to 3,319 s each on 8 vCPUs (AMD EPYC, Intel Xeon).", "r²SCAN single point, with a search for lower electronic states, in the DFT code, 14 runs (159 atoms): 45 to 58 s each on one H100.", "PBEsol stresses of the perfect crystal, for its lattice, in the DFT code (8 atoms): 54 s on 16 vCPUs (AMD EPYC).", "PBEsol single point, with a search for lower electronic states, in the DFT code, 4 runs (159 atoms): 22 to 27 s each on one H100.", "RPBE stresses of the perfect crystal, for its lattice, in the DFT code (8 atoms): 49 s on 16 vCPUs (AMD EPYC).", "RPBE single point, with a search for lower electronic states, in the DFT code, 5 runs (159 to 160 atoms): 20 to 30 s each on one H100.", "r²SCAN single point, with a search for lower electronic states, in the DFT code (160 atoms): 42 s on one H200.", "PBEsol single point, with a search for lower electronic states, in the DFT code (160 atoms): 29 s on one H200.", "r²SCAN relaxations of forms, paths and saddles in the DFT code, 8 runs (95 atoms): 334 to 850 s each on 8 vCPUs (AMD EPYC 9755).", "r²SCAN single point, with a search for lower electronic states, in the DFT code, 5 runs (95 to 96 atoms): 413 to 650 s each on 8 vCPUs (AMD EPYC, AMD EPYC 9755).", "PBEsol single point, with a search for lower electronic states, in the DFT code, 3 runs (95 to 96 atoms): 172 to 276 s each on 8 vCPUs (AMD EPYC, AMD EPYC 9755).", "RPBE single point, with a search for lower electronic states, in the DFT code, 3 runs (95 to 96 atoms): 156 to 331 s each on 8 vCPUs (AMD EPYC, AMD EPYC 9755)."]}